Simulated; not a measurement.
{"formula": "Na2Pb2Ge2O7", "space_group": "P-3", "property": "band gap", "method": {"name": "HSE06, without phonons or spin–orbit coupling, but for the values that name the coupling", "program": "dft", "known_error": "In our tests on 31 oxides and halides of Zn, Cd, Ga, In, Ge, Sn or Sb, HSE06's gap was nearly always narrower than the measured one, by 0.55 eV on average."}, "notes": ["HSE06's band edges were sought on its k-mesh, at points where the ground state's bands lie at or near their edges, and where its own levels pointed to a narrower gap. So a place that symmetry doesn't fix is usually taken from those bands, and is only rough.", "The change that spin–orbit coupling makes to the gap is from HSE06 made self-consistent with it.", "Coordinates of k are in the reciprocal axes of the conventional cell."], "structure": {"cell": {"a": 5.542, "c": 7.459}, "sites": [["Na", "2d", "1/3", "2/3", 0.4461], ["Pb", "2d", "1/3", "2/3", 0.8807], ["Ge", "2c", 0, 0, 0.2418], ["O", "1a", 0, 0, 0], ["O", "6g", 0.0539, 0.3269, 0.6945]], "relaxed_in": "r²SCAN", "starting_structure": "a calculated one, made by putting other elements into a structure from the Materials Project or the Crystallography Open Database and relaxing it with the learned potential PET-OMat"}, "values": {"band_gap_eV": 3.7, "gap_type": "indirect", "valence_top_at": "Γ", "conduction_bottom_at": "near k = (0.67, −0.33, 0.1)", "least_direct_gap_eV": 4.15, "least_direct_gap_at": "near k = (0.64, −0.31, 0.16)", "band_gap_with_spin_orbit_eV": 3.61, "least_direct_gap_with_spin_orbit_eV": 4.07}, "ground_state": {"method": "r²SCAN", "program": "dft", "energy_above_hull_meV_per_atom": 0, "band_gap_eV": 3.15, "band_gap_with_spin_orbit_eV": 3.05, "magnetic_order": "none"}, "run_times": {"this_property": ["HSE06 single point with band energies, 2 runs (13 atoms): 10 s (18 k-points, bands at 2 k-points) and 16 s (24 k-points, bands at 4 k-points) on 16 vCPUs.", "HSE06+SOC single point with band energies (13 atoms, 18 k-points, bands at 2 k-points): 65 s on 16 vCPUs (AMD EPYC).", "Together these used 24 vCPU-minutes."]}}